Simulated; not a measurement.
{"series": "BH3*, on the clean faces of conductors", "what_changes": "the face", "about": "These values are gathered from the members' own records, and the series may have further members that aren't given here. A pair of members is compared in the methods that have both. The methods disagree on it if two put it in opposite orders, each by more than any stated margin, and it's otherwise too close to tell if one is within that margin. Signs are counted likewise. A percentage is null where the mean size is within the margin. Agreement between methods doesn't show that they're right.", "quantities": [{"quantity": "the energy of BH3(g) → BH3*, in eV", "methods_and_checks": ["Plane-wave PAW DFT. rev-vdW-DF2 made the structures and vibrations, from starts that learned potentials proposed, and r²SCAN+rVV10, optB88-vdW and RPBE are single points on those structures. optB88-vdW is close kin to rev-vdW-DF2, so their agreement shows little, and RPBE has no dispersion, so it binds large fragments too weakly. A star marks what is adsorbed. Each fragment is alone in its cell on a clean face, where a film that grows is crowded and rough. Energies are electronic, with no zero-point energy unless they say so. Against 9 binding energies of H, O and small molecules on Ru, Rh and Ir, derived from measurements, the mean absolute error was 0.33 eV (29% of the mean size) in rev-vdW-DF2, 0.49 (43%) in r²SCAN+rVV10, 0.33 (29%) in optB88-vdW and 0.29 (25%) in RPBE. In rev-vdW-DF2, all of them were too strong. RPBE's error is mostly that of NH₃ and two alkanes, which it binds too weakly or not at all. In rev-vdW-DF2, 7 differences between them of over 0.2 eV (0.61 on average) were 25% off, and 100% had the right sign. So rev-vdW-DF2 missed our pass mark (0.2 eV and 25%, with differences under 50% off and 85% right in sign). Trends between faces are barely tested. No measured case had a halogen, a precursor or a large ligand, or was on Mo or a compound."], "members": [{"member": "Co(0001)", "rev-vdW-DF2": -2.33, "r²SCAN+rVV10": -2.44, "optB88-vdW": -2.15, "RPBE": -1.66}, {"member": "Cu(111)", "rev-vdW-DF2": -1.43, "r²SCAN+rVV10": -1.79, "optB88-vdW": -1.28, "RPBE": -0.85}, {"member": "Ir(111)", "rev-vdW-DF2": -2.78, "r²SCAN+rVV10": -3.21, "optB88-vdW": -2.49, "RPBE": -2.15}, {"member": "Ir(211)", "note": "In DFT 2 of its 3 starts didn't stay whole, and the lowest of those became BH* + 2 H*, so this minimum may be a high and short-lived one, whose energy is no guide to how strongly the face binds it.", "rev-vdW-DF2": -2.45, "r²SCAN+rVV10": -2.79, "optB88-vdW": -2.2, "RPBE": -1.85}, {"member": "Mo(110)", "rev-vdW-DF2": -2.97, "r²SCAN+rVV10": -3.18, "optB88-vdW": -2.81, "RPBE": -2.44}, {"member": "Mo(111)", "rev-vdW-DF2": -2.84, "r²SCAN+rVV10": -3.1, "optB88-vdW": -2.64, "RPBE": -2.29}, {"member": "Mo(321)", "rev-vdW-DF2": -2.88, "r²SCAN+rVV10": -3.12, "optB88-vdW": -2.64, "RPBE": -2.29}, {"member": "Ni(111)", "rev-vdW-DF2": -2.28, "r²SCAN+rVV10": -2.55, "optB88-vdW": -2.11, "RPBE": -1.65}, {"member": "Pt(111)", "rev-vdW-DF2": -2.38, "r²SCAN+rVV10": -2.82, "optB88-vdW": -2.08, "RPBE": -1.69}, {"member": "Rh(100)", "rev-vdW-DF2": -2.87, "r²SCAN+rVV10": -3.27, "optB88-vdW": -2.55, "RPBE": -2.22}, {"member": "Rh(111)", "rev-vdW-DF2": -2.69, "r²SCAN+rVV10": -3.05, "optB88-vdW": -2.44, "RPBE": -2.04}, {"member": "Rh(211)", "rev-vdW-DF2": -2.74, "r²SCAN+rVV10": -3.06, "optB88-vdW": -2.51, "RPBE": -2.15}, {"member": "Ru(0001)", "rev-vdW-DF2": -3.0, "r²SCAN+rVV10": -3.34, "optB88-vdW": -2.76, "RPBE": -2.37}, {"member": "Ru(10-11)", "rev-vdW-DF2": -3.01, "r²SCAN+rVV10": -3.31, "optB88-vdW": -2.79, "RPBE": -2.42}, {"member": "Ru(10-15)", "rev-vdW-DF2": -2.91, "r²SCAN+rVV10": -3.2, "optB88-vdW": -2.63, "RPBE": -2.26}, {"member": "W(110)", "rev-vdW-DF2": -3.16, "r²SCAN+rVV10": -3.47, "optB88-vdW": -2.96, "RPBE": -2.64}], "agreement": {"margin": 0.05, "all methods but RPBE": {"on_each_member's_sign": {"agree": 16, "disagree": 0}, "on_each_pair's_order": {"agree": 93, "disagree": 7, "too_close_to_tell": 20}}, "all methods": {"on_each_member's_sign": {"agree": 16, "disagree": 0}, "on_each_pair's_order": {"agree": 93, "disagree": 8, "too_close_to_tell": 19}}, "r²SCAN+rVV10 against rev-vdW-DF2": {"on_each_member's_sign": {"agree": 16, "disagree": 0}, "on_each_pair's_order": {"agree": 98, "disagree": 3, "too_close_to_tell": 19}, "mean_difference": -0.311, "mean_absolute_difference_as_percent_of_the_mean_size": 11.7, "mean_absolute_difference_in_changes_between_members_as_percent_of_their_mean_size": 21.8}, "optB88-vdW against rev-vdW-DF2": {"on_each_member's_sign": {"agree": 16, "disagree": 0}, "on_each_pair's_order": {"agree": 103, "disagree": 0, "too_close_to_tell": 17}, "mean_difference": 0.23, "mean_absolute_difference_as_percent_of_the_mean_size": 8.6, "mean_absolute_difference_in_changes_between_members_as_percent_of_their_mean_size": 13.8}, "RPBE against rev-vdW-DF2": {"on_each_member's_sign": {"agree": 16, "disagree": 0}, "on_each_pair's_order": {"agree": 106, "disagree": 0, "too_close_to_tell": 14}, "mean_difference": 0.609, "mean_absolute_difference_as_percent_of_the_mean_size": 22.8, "mean_absolute_difference_in_changes_between_members_as_percent_of_their_mean_size": 13.0}}}]}